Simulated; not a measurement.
{"fragment": "CH2CHCCH", "formula": "C4H4", "face": "Rh(211)", "about": "Part of a network of reactions for the thermal atomic layer deposition of Rh on itself. The slab was cut from the crystal at rev-vdW-DF2's lattice (a = 3.811 Å), and is 8.4 Å thick, with its lowest 50% of atoms held. It has (111) terraces three atoms wide, between (100) steps. In rev-vdW-DF2's tests of this slab with Cl, CO and an adatom, a finer k-mesh than the energies' moved an energy of adsorption by up to 0.02 eV (1.3%), a wider cell (where the site was the same) by 0.006 eV (0.4%), and more held layers by 0.03 eV (1.7%), where the percentages are of those energies' mean size. The clean slab has no moment in rev-vdW-DF2, but r²SCAN+rVV10 has a magnetic state that is 2 meV an atom lower, which isn't used.", "method": "Plane-wave PAW DFT. rev-vdW-DF2 made the structures and vibrations, from starts that learned potentials proposed, and r²SCAN+rVV10, optB88-vdW and RPBE are single points on those structures. optB88-vdW is close kin to rev-vdW-DF2, so their agreement shows little, and RPBE has no dispersion, so it binds large fragments too weakly. A star marks what is adsorbed. Each fragment is alone in its cell on a clean face, where a film that grows is crowded and rough. Energies are electronic, with no zero-point energy unless they say so. The slab is Rh72, with its lowest 36 atoms held, in a cell of 1.07 nm² by 25 Å, with a dipole correction. Its k-mesh is 2×2 shifted for structures and 3×3 for energies, which are extrapolated from a Gaussian smearing of 0.2 eV. Each energy had a search for lower electronic states. rev-vdW-DF2's also tested for a magnet, and the other methods have spin only where it found one. Free molecules and solids were relaxed in rev-vdW-DF2 too, in cells and meshes of their own, and each method has one cutoff for them and the slab. Atoms count as bonded within 1.22 times the sum of their covalent radii plus 0.1 Å, and hollows of different stacking aren't told apart. Wavenumbers are with the slab held still, so by the reduced mass the stretch of a bond to one of its atoms is too low, by up to about half where that atom is much the lighter.", "search": "The learned potential PET-MAD relaxed 112 starts, which were made by docking it at random sites. It then tried 64 changes to the lowest. Another learned potential relaxed 144 more starts. DFT relaxed 5 of the proposed structures.", "known_errors": ["Against 9 binding energies of H, O and small molecules on Ru, Rh and Ir, derived from measurements, the mean absolute error was 0.33 eV (29% of the mean size) in rev-vdW-DF2, 0.49 (43%) in r²SCAN+rVV10, 0.33 (29%) in optB88-vdW and 0.29 (25%) in RPBE. In rev-vdW-DF2, all of them were too strong. RPBE's error is mostly that of NH₃ and two alkanes, which it binds too weakly or not at all. In rev-vdW-DF2, 7 differences between them of over 0.2 eV (0.61 on average) were 25% off, and 100% had the right sign. So rev-vdW-DF2 missed our pass mark (0.2 eV and 25%, with differences under 50% off and 85% right in sign). Trends between faces are barely tested. No measured case had a halogen, a precursor or a large ligand, or was on Mo or a compound.", "A random 75 early fragments were searched again, about three times as hard and from another seed. In rev-vdW-DF2 that found a state over 0.1 eV lower (3% of a mean formation energy) in 6 of them, by at most 0.8 eV. The larger ones among them had had about 50 to 65 starts on PET-MAD, where later ones have 112."], "first_starts_that_became_something_else_on_PET-MAD": {"CH2CHCC* + H*": 1, "cyclo[CCHCH2CH]*": 1}, "adsorption_energy_eV": {"reaction": "CH2CHCCH(g) → CH2CHCCH*", "rev-vdW-DF2": -3.92, "r²SCAN+rVV10": -4.4, "optB88-vdW": -3.68, "RPBE": -2.46, "range": "1.94 eV, 54% of their mean size (0.72 eV without RPBE)", "signs": "agree"}, "formation_energy_eV": {"reaction": "4 CH4(g) → CH2CHCCH* + 6 H2(g)", "rev-vdW-DF2": 2.98, "r²SCAN+rVV10": 3.23, "optB88-vdW": 3.11, "RPBE": 4.66, "range": "1.68 eV, 48% of their mean size (0.25 eV without RPBE)", "signs": "agree"}, "desorption": {"about": "Whole, by detailed balance with an ideal gas, assuming that every collision sticks with no barrier, on 15 sites a nm². It may react sooner. The adsorbate's atoms vibrate harmonically on a rigid slab, with imaginary modes and those under 50 cm⁻¹ raised to that, which understates the entropy of what is loosely bound.", "°C": [200, 300, 400], "rev-vdW-DF2_zero_point_change_on_adsorbing_eV": 0.03, "free_energy_of_adsorption_at_10_Pa_eV": {"rev-vdW-DF2": [-2.46, -2.15, -1.85], "r²SCAN+rVV10": [-2.95, -2.64, -2.33], "optB88-vdW": [-2.22, -1.92, -1.61], "RPBE": [-1.0, -0.69, -0.39]}, "log10_rate_constant_per_s": {"rev-vdW-DF2": [-22.2, -14.9, -9.9], "r²SCAN+rVV10": [-27.3, -19.2, -13.5], "optB88-vdW": [-19.6, -12.9, -8.1], "RPBE": [-6.6, -2.1, 1.1], "range": [20.7, 17.1, 14.6], "range_without_RPBE": [7.7, 6.3, 5.4]}}, "in_rev-vdW-DF2": {"bonded": "C to 2 Rh (×2); C to 1 Rh (×2)", "bonds_to_the_slab_Å": {"C1–Rh(s)": [2.06, 2.09], "C3–Rh(s)": [2.03, 2.11], "C4–Rh(s)": [2.16], "C6–Rh(s)": [2.16]}, "own_bonds_Å": {"C1–H2": 1.1, "C1–C3": 1.44, "C3–C4": 1.44, "C4–H5": 1.1, "C4–C6": 1.46, "C6–H7": 1.1, "C6–H8": 1.1}, "bader_charge_e": -0.42, "bader_charges_e": {"C1": -0.22, "H2": 0.06, "C3": -0.2, "C4": -0.07, "H5": 0.05, "C6": -0.13, "H7": 0.03, "H8": 0.05}, "work_function_eV": {"clean": 5.15, "with_it": 4.71}, "d_band_centre_of_the_bonded_atoms_when_clean_eV": -1.7, "largest_move_of_a_slab_atom_Å": 0.13, "wavenumbers_cm-1": "143 194 311 350 370 435 441 490 576 630 715 804 902 926 1031 1086 1109 1219 1351 1375 2877 2957 2989 3016", "poses_and_their_eV_above_it_on_the_structures_mesh": [["C to 2 Rh (×2); C to 1 Rh (×2)", 0.0], ["C to 2 Rh; C to 3 Rh; C to 1 Rh (×2)", 0.11], ["C to 2 Rh (×2); C to 1 Rh (×2)", 0.2], ["C to 3 Rh; H to 1 Rh; C to 2 Rh; C to 1 Rh (×2)", 0.24], ["C to 2 Rh (×3); C to 1 Rh; H to 1 Rh", 0.26]], "structure_Å": "C1 0.00 0.00 0.64; H2 0.68 -0.01 1.51; C3 -1.15 0.86 0.61; C4 -2.18 1.03 1.60; H5 -2.08 0.43 2.52; C6 -3.26 2.01 1.55; H7 -3.86 2.06 2.47; H8 -2.96 3.01 1.18; Rh(s) 0.79 -0.14 -1.26; Rh(s) -0.63 -1.90 0.02; Rh(s) -1.30 1.56 -1.29; Rh(s) -2.82 -0.31 0.03; Rh(s) -4.74 1.51 0.06"}, "run_times": ["a search for a fragment's poses with the learned potential PET-MAD (80 atoms): 659 s on 16 vCPUs (Intel Xeon).", "relaxations with a learned potential, and not DFT (80 atoms): 21 s on one shared H100.", "rev-vdW-DF2 relaxation of a slab, 6 runs (72 to 80 atoms): 34 to 292 s each on 16 vCPUs (AMD EPYC, Intel Xeon).", "rev-vdW-DF2 single point on a slab, with a search for lower electronic states, 3 runs (72 to 80 atoms): 25 to 682 s each on 16 vCPUs (AMD EPYC, Intel Xeon).", "r²SCAN+rVV10 single point on a slab, with a search for lower electronic states, 2 runs (72 to 80 atoms): 122 to 190 s each on 16 vCPUs (AMD EPYC).", "optB88-vdW single point on a slab, with a search for lower electronic states, 2 runs (72 to 80 atoms): 38 to 166 s each on 16 vCPUs (AMD EPYC).", "RPBE single point on a slab, with a search for lower electronic states, 2 runs (72 to 80 atoms): 29 to 62 s each on 16 vCPUs (AMD EPYC, Intel Xeon).", "rev-vdW-DF2 force constants of an adsorbate by finite differences in the DFT code, 2 runs (80 atoms): 483 to 1,155 s each on 16 vCPUs (Intel Xeon)."]}